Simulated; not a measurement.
{"formula": "CsCoBr4", "space_group": "I4_122", "property": "effective masses", "method": {"name": "r²SCAN+U+rVV10 without spin–orbit coupling or phonons, as the bare bands' conductivity masses, averaged over each edge's carriers at 300 K", "program": "The DFT code and BoltzTraP2 26.3.1"}, "notes": ["A carrier's mass is the harmonic mean over directions.", "The distance to the next band is the least at one k-point, among the states within 0.1 eV of the edge.", "The moments are held in their order, which a real crystal may have lost at 300 K. Another order, even of nearly the same energy, can halve or double a heavy mass.", "These masses can depend strongly on the U, and with the same U two codes differed by a quarter in one of our tests. Real carriers in such a crystal may hop as small polarons, which are left out.", "Coordinates of k are in the reciprocal axes of the conventional cell.", "The remaining notes are on the crystal's structure and ground state.", "In our tests on five chlorides and bromides, the gap in r²SCAN with a U was up to 1.5 eV too narrow.", "r²SCAN+U+rVV10 can choose the wrong magnetic order, or give one to a crystal that really has none.", "With a U, an order of the d orbitals can distort a crystal far more than it really does."], "caution": "Some of these results are doubtful; see the notes after them.", "values": {"electron_mass_mₑ": 27, "electron_masses_by_direction_mₑ": {"in the ab plane": 29, "along c": 23}, "electron_density_of_states_mass_mₑ": 13, "effective_density_of_conduction_states_at_300_K_per_cm3": 1.1e+21, "conduction_bottom_at": "near k = (0, 0, 0.44)", "distance_to_the_next_conduction_band_of_its_spin_eV": 0.05, "hole_mass_mₑ": 4.3, "hole_masses_by_direction_mₑ": {"in the ab plane": 14, "along c": 1.8}, "hole_density_of_states_mass_mₑ": 6.3, "effective_density_of_valence_states_at_300_K_per_cm3": 4e+20, "valence_top_at": "near k = (0.5, 0.48, 0.5)", "distance_to_the_next_valence_band_of_its_spin_eV": 0.03}, "structure": {"cell": {"a": 10.779, "c": 8.74}, "sites": [["Cs", "4a", 0, 0, 0], ["Co", "4b", 0, 0, 0.5], ["Br", "16g", 0.0046, 0.1787, 0.3519]], "relaxed_in": "r²SCAN+U+rVV10 (U = 2.3 eV on Co)", "starting_structure": "a calculated one from the Alexandria database"}, "ground_state": {"method": "r²SCAN+U+rVV10", "program": "dft", "energy_above_hull_meV_per_atom": 182, "magnetic_order": "antiferromagnetic"}, "notes_on_the_results": {"notes": ["HSE06 puts the conduction bottom at Γ, so the electrons' masses may differ from these.", "The gap of these bands, 1.32 eV, is well under HSE06's, 2.28, but HSE06 can overstate the gaps of such compounds, so either may be the nearer.", "The remaining notes are on the crystal's structure and ground state.", "The crystal's structure is within 0.1 Å of space group I4_1/amd.", "The crystal's relaxation began in space group I4_1/amd with 12 atoms in the primitive cell, and didn't keep that symmetry."], "on_the_method": {"known_error": "We have no test on magnets or on bands as narrow as its electrons' and holes', whose masses depend strongly on the functional and the U, and whose real carriers often hop as small polarons."}}, "run_times": {"this_property": ["r²SCAN+U+rVV10 single point with band energies, 6 runs (12 atoms, 96 k-points, spin-polarised): from 19 s (bands at 2 k-points) to 2.7 min (bands at 320 k-points) on 16 vCPUs, summing to 9.8 min.", "BoltzTraP2, band interpolation and Boltzmann transport (12 atoms, 20 bands, 298 irreducible k-points): 6 s on 4 vCPUs (AMD EPYC).", "Together these used 2.6 vCPU-hours."]}}